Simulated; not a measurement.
{"formula": "La3MgIr2", "space_group": "Ibam", "property": "core-level shift in X-ray photoemission", "of": {"line": "Mg 2p", "reference": "magnesium, in space group 194"}, "method": {"name": "r²SCAN without spin–orbit coupling, with a core electron lifted to the Fermi level on one atom in a supercell of 48 atoms, and the valence electrons relaxed (ΔSCF). Our own script subtracts the reference crystal's result", "program": "VASP 6.6.1", "known_error": "In our tests on 43 lines of metals it missed the measured shifts by 0.3 eV on average, and Pd's and Pt's in intermetallics were about 0.6 too high."}, "notes": ["A positive shift is a higher binding energy than the reference's. The initial-state part is from the level's depth in the ground state, and the screening part is positive where the hole is screened less well than in the reference. Satellites, vibrations and surfaces are left out.", "The level's depth is from the crystal's own cell, and the screening part from two runs of the supercell with the same settings, with the hole and without. There the hole's atom is a species of its own, and the others may have softer PAW files.", "The reference was calculated at its measured structure."], "values": {"binding_energy_from_the_fermi_level_eV": 49.2, "binding_energy_shift_eV": -0.3, "initial_state_part_eV": -0.44, "screening_part_eV": 0.14, "counted_from": "the Fermi level", "reference_counted_from": "the Fermi level"}, "structure": {"cell": {"a": 6.814, "b": 13.581, "c": 7.312}, "sites": [["La", "4a", 0, 0, 0.25], ["La", "8g", 0, 0.2771, 0.25], ["Mg", "4d", 0.5, 0, 0], ["Ir", "8j", 0.2176, 0.136, 0]], "relaxed_in": "r²SCAN", "starting_structure": "a calculated one from the Alexandria database"}, "ground_state": {"method": "r²SCAN", "program": "our DFT code", "energy_above_hull_meV_per_atom": 7, "magnetic_order": "none"}, "run_times": {"this_property": ["VASP, r²SCAN ground state with its core levels, 2 runs: 19 s (2 atoms, 5,733 k-points) and 6.8 min (12 atoms, 256 k-points) on 16 vCPUs (AMD EPYC).", "VASP, r²SCAN ΔSCF core-level binding energy from a ground state and a core-hole run, 2 runs: 2.1 min (36 atoms, 48 k-points) and 27 min (48 atoms, 32 k-points) on 16 vCPUs (AMD EPYC).", "Together these used 9.5 vCPU-hours.", "Its runs, timed or not, include those on its reference."]}}